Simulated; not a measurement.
{"formula": "NbNiAu", "space_group": "P-6m2", "property": "optical response and colour of a metal", "method": {"name": "r²SCAN", "program": "dft", "known_error": "In our tests on 21 metals, its reflectance near 633 nm missed the measured one by 4 percentage points in the median, but by 19 to 28 in copper, TiN and AuAl₂, and in an earlier test by 38 in VN."}, "notes": ["The spectrum is that of independent particles, without local fields or spin–orbit coupling. The free electrons' damping isn't calculated, but taken as 0.1 eV. The transitions between bands are smeared by 0.1 eV, and their lifetimes, which would smooth peaks and dips, are left out.", "A reflectance is a flat surface's at normal incidence, and the colour is that of its mirror reflection in daylight. They and ε are means over polarisations. The film is free-standing and has that mean ε, and the sunlight is AM1.5G. The sphere is far smaller than the wavelength, and a value for a range is a mean over photon energy. The dip is the lowest clear local minimum from 390 to 750 nm, and its place is only rough.", "r²SCAN puts the filled d bands of Au too high, so any transitions from them begin too low, in a true metal by some tenths of an eV.", "The lowest plasmon is taken as the first energy at which ε₁ rises through zero with an ε₂ under 2, or under 5 if that zero is sharp. The strongest peak of energy loss can lie far higher. Over 8 eV ε₁ often grazes zero, so the plasmon can be many eV wide, and another zero could have counted. Its energy hasn't been tested against measurement."], "structure": {"cell": {"a": 4.386, "c": 2.708}, "sites": [["Nb", "1a", 0, 0, 0], ["Ni", "1d", "1/3", "2/3", 0.5], ["Au", "1f", "2/3", "1/3", 0.5]], "relaxed_in": "r²SCAN", "starting_structure": "a calculated one from the Alexandria database"}, "values": {"unscreened_plasma_energy_of_free_electrons_eV": 5.81, "least_unscreened_plasma_energy_over_polarisations_eV": 5.13, "polarisation_of_plasmon_and_onset": "along c", "lowest_plasmon_eV": 13.04, "interband_onset_eV": null, "reflectance_percent": {"450 nm": 68, "550 nm": 61, "633 nm": 58, "650 nm": 57}, "permittivity_at_633_nm": {"ε1": 14, "ε2": 34}, "dip_in_reflectance": {"wavelength_nm": 710, "reflectance_percent": 53}, "interband_ε2": {"0.5 eV": 30, "0.75 eV": 27, "1 eV": 24, "1.25 eV": 21, "1.5 eV": 25, "2 eV": 36, "3 eV": 20, "5 eV": 5.6}, "colour_CIELAB": {"L*": 83, "a*": 0, "b*": -5, "C*": 5}, "sunlight_absorbed_by_an_opaque_piece_percent": 38, "daylight_through_a_10_nm_film_percent": 11, "width_of_hyperbolic_range_eV": 0.0, "absorption_of_a_small_sphere_in_water_um2_per_um3": {"400 to 700 nm": 8.0, "700 to 1350 nm": 4.7}, "mean_interband_ε2_from_800_to_2500_nm": 25}, "ground_state": {"method": "r²SCAN", "program": "dft", "energy_above_hull_meV_per_atom": 99, "magnetic_order": "none", "kind_of_order_is_decided_in_this_method": false}, "notes_on_the_results": {"notes": ["The free electrons' plasma energy is 5.81 eV (5.1 across c and 7.0 along c). The plasmon is given for light polarised along c, where the crystal conducts best. That polarisation's ε₁ first rises through zero at 1.64 eV, but with an ε₂ of 23 that is too damped to count as a plasmon. The lowest zero that is sharp, or has little loss, is the plasmon at 13.04 eV.", "Up to 8 eV, the mean ε₂ of the transitions between bands has a local peak of 38 at 2.1 eV. For light polarised along c, the ε₂ of the transitions between bands is already over 1 at 0.3 eV, the lowest energy that is looked at, so no onset is given. A clear window, in which it stays under 1 just above the plasmon, is looked for only where the plasmon lies under 5 eV.", "At 633 nm, depending on the polarisation, it reflects 57% across c and 61% along c, a contrast of 4 points.", "Between 0.5 and 5 eV, a small sphere of it in water absorbs with its most prominent peak at 4.92 eV, where its cross-section for each volume is 96 μm² per μm³ and ε is −2.5 + 4.1i for the polarisation that absorbs most. The sphere's plasmon needs ε₁ near −3.5 and a small ε₂.", "From 5.31 eV to 7.39 eV, ε₁ is negative for one polarisation and positive for another, and that is the widest of several such stretches. But to count as hyperbolic it has to be larger in size than ε₂ in both, and no such range is 0.05 eV wide. Within that stretch it comes nearest at 6.68 eV, where ε is 0.65 + 5.9i across c and −2.6 + 4.7i along c."]}, "run_times": {"this_property": ["r²SCAN single point with independent-particle optics (3 atoms, 1,600 k-points, 51 bands, k·p interpolation between the k-points): 45 s on 4 vCPUs (Intel Xeon)."]}}